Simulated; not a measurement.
{"formula": "MgSe", "space_group": "I4/m", "property": "electric field gradients and quadrupole couplings", "method": {"name": "r²SCAN+rVV10", "program": "dft", "known_error": "In our tests on 74 crystals, 83 quadrupole couplings of various elements lay typically 10% from the measured ones, and within 25% four times in five, though small ones can be far off."}, "notes": ["The gradients are for atoms at rest. Vzz is the tensor's principal value of largest size. A coupling is the size of eQVzz/h, for the isotope's tabulated quadrupole moment Q (Stone, IAEA, INDC(NDS)-0833, 2021).", "The remaining notes are on the crystal's structure and ground state.", "The gap in r²SCAN+rVV10 is typically 20 to 30% too narrow, by our tests."], "caution": "Some of these results are doubtful; see the notes after them.", "structure": {"cell": {"a": 10.734, "c": 4.245}, "sites": [["Mg", "8h", 0.1311, 0.2955, 0], ["Se", "8h", 0.1036, 0.7209, 0]], "relaxed_in": "r²SCAN+rVV10", "starting_structure": "a calculated one from the Alexandria database"}, "values": {"sites": {"Mg": {"Vzz_1e21_V_per_m2": 0.92, "asymmetry": 0.42, "Vzz_axis": "at right angles to c", "isotope": "25Mg", "quadrupole_coupling_size_MHz": 4.4, "highest_NQR_line_MHz": 1.28}, "Se": {"Vzz_1e21_V_per_m2": -3.26, "asymmetry": 0.99}}}, "ground_state": {"method": "r²SCAN+rVV10", "program": "dft", "energy_above_hull_meV_per_atom": 129, "magnetic_order": "none"}, "notes_on_the_results": {"notes": ["Where the asymmetry is near 1, Vzz's sign and axis say little.", "The remaining notes are on the crystal's structure and ground state.", "The crystal lies 129 meV per atom above another structure of this formula, a measured one (COD 9008673) in space group Fm-3m."]}, "run_times": {"this_property": ["r²SCAN+rVV10 single point with electric field gradients (8 atoms, 160 k-points): 15 s on 4 vCPUs (AMD EPYC)."]}}